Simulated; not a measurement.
{"formula": "FrMo(SO4)2", "space_group": "P-3", "property": "relaxed structure and formation energy", "method": {"name": "r²SCAN+U (U = 2.7 eV on Mo)", "program": "dft", "known_error": "On oxides and halides with a U in our tests, it missed measured formation enthalpies by 0.03 eV per atom and volumes by 1% on average."}, "notes": ["A learned potential took the relaxation's first steps, and DFT finished it. No distortion of lower symmetry was looked for, except any that an order of spins or orbitals brings, so the crystal may be unstable against one.", "The values with spin–orbit coupling rest on a further run, with no atom moved and the spins started along c. All the others leave it out.", "The hull is built from a list of measured and predicted phases of these elements, in the same method. Most of those were relaxed by a learned potential and then loosely by DFT, which in a few left the potential's cell as it was.", "The energies of the metals with a U, and of O₂, F₂ and Cl₂, each have a shift that is fitted to measured formation enthalpies.", "A label such as O1 counts that element's sites, in the structure's order.", "Our list of phases has no other structure of this formula, so none was compared.", "Nearly all the compounds of Fr from which the hull is built are copies of like elements' compounds, so a missing competing phase is likelier than usual.", "Francium has no stable isotope, so this crystal is radioactive.", "The gap in r²SCAN+U may be too narrow, but a U on Mo or W can also open a gap in a crystal that is really a metal.", "r²SCAN+U can choose the wrong magnetic order, or give one to a crystal that really has none."], "caution": "Some of these results are doubtful; see the notes after them.", "values": {"formation_energy_eV_per_atom": -1.855, "energy_above_hull_meV_per_atom": 0, "band_gap_eV": 4.32, "gap_is_direct": false, "least_direct_gap_eV": 4.52, "density_g_per_cm3": 4.31, "volume_Å3_per_atom": 16.41, "magnetic_order": "ferromagnetic", "kind_of_order_is_decided_in_this_method": false, "net_moment_μB_per_formula_unit": 3.0, "formation_energy_with_spin_orbit_eV_per_atom": -1.854, "band_gap_with_spin_orbit_eV": 4.28, "dimensions_of_bonding": 3, "is_polar": false, "nearest_neighbours_Å": {"S–O": 1.45, "Mo–O": 2.12, "Fr–O": 3.18}, "neighbours": {"Fr": "12 O (6 at 3.18 and 6 at 3.72 Å)", "Mo": "6 O at 2.12 Å [MoO₆ octahedron]", "S": "4 O (1 at 1.45 and 3 at 1.49 Å)", "O1": "1 S at 1.45 Å and 3 Fr at 3.18 Å", "O2": "1 S at 1.49 Å, 1 Mo at 2.12 Å (S–O–Mo 138°) and 1 Fr at 3.72 Å"}, "shortest_distances_of_other_pairs_Å": {"Fr–S": 4.02}, "lowest_mixture_of_other_formulas": [{"formula": "MoO(SO4)", "space_group": "P-1", "share_of_atoms": 0.486, "formation_energy_eV_per_atom": -1.719, "structure_is_from": "Alexandria"}, {"formula": "Fr2S2O7", "space_group": "P-1", "share_of_atoms": 0.458, "formation_energy_eV_per_atom": -1.871, "structure_is_by_analogy": true}, {"formula": "MoO2", "space_group": "P4_2/mnm", "share_of_atoms": 0.042, "formation_energy_eV_per_atom": -2.052, "structure_is_from": "the Materials Project"}, {"formula": "S", "share_of_atoms": 0.014}], "energy_above_that_mixture_meV_per_atom": -76}, "structure": {"cell": {"a": 4.984, "c": 9.153}, "sites": [["Fr", "1a", 0, 0, 0], ["Mo", "1b", 0, 0, 0.5], ["S", "2d", "1/3", "2/3", 0.3071], ["O", "2d", "1/3", "2/3", 0.1484], ["O", "6g", 0.0697, 0.3707, 0.3617]], "relaxed_in": "r²SCAN+U (U = 2.7 eV on Mo)", "before_relaxation": {"source": "a guess, made by putting other elements into another crystal's structure, with its cell estimated from like compounds, by learned potentials and a fit to DFT's volumes", "space_group": "P-3", "cell": {"a": 5.081, "c": 9.093}, "sites": [["Fr", "1a", 0, 0, 0], ["Mo", "1b", 0, 0, 0.5], ["S", "2d", "1/3", "2/3", 0.3038], ["O", "2d", "1/3", "2/3", 0.1428], ["O", "6g", 0.0946, 0.3612, 0.3588]]}}, "notes_on_the_results": {"notes": ["Through its 6 O, Mo shares corners with 6 S. Through its 4 O, S shares corners with 3 Mo. That count leaves out Fr.", "The formation energy is relative to bcc Fr (a calculated form, as the solid has never been made), Mo's fitted energy, orthorhombic S₈ and O₂'s fitted energy.", "The relaxed crystal is itself among the listed phases, one built by analogy with a form of CsMoS₂O₈.", "The magnetic order is undecided, since the lowest states are too close to rank with confidence.", "Occupations of the d shells' natural orbitals, out of 1 for each spin, with U = 2.7 eV on Mo: Mo, majority 0.98 × 3, 0.26 × 2 and minority 0.22 × 2, 0.10, 0.07 × 2.", "The band gap runs from the top of the valence bands at L in the majority spin to the bottom of the conduction bands at M in the other. The least direct gap within one spin lies at a point near k = (0.31, 0.09, 0.3). Here k is in the reciprocal axes of the conventional cell."]}, "run_times": {"relaxation_and_ground_state": ["The learned potential PET-MAD, first guess at the structure, which DFT may not use (12 atoms): 13 s on 4 vCPUs (AMD EPYC).", "r²SCAN+U single point, 5 runs: from 7 s (12 atoms, 36 k-points, light settings) to 42 s (12 atoms, 48 k-points, spin-polarised) on 4 vCPUs, summing to 1.8 min.", "r²SCAN+U single point, 6 runs (spin-polarised): from 11 s (24 atoms, 32 k-points, light settings) to 27 s (48 atoms, 16 k-points, light settings) on 16 vCPUs, summing to 1.7 min.", "r²SCAN+U relaxation (12 atoms, 48 k-points, spin-polarised, 9 steps): 67 s on 16 vCPUs (AMD EPYC).", "r²SCAN+U single point with band energies, 3 runs (12 atoms, 256 k-points, spin-polarised): from 21 s (bands at 59 k-points) to 26 s (bands at 15 k-points) on 16 vCPUs, summing to 70 s.", "r²SCAN+U single point with band energies (12 atoms, 36 k-points, bands at 17 k-points, spin-polarised): 15 s on 4 vCPUs (AMD EPYC).", "r²SCAN+U+SOC single point with band energies (12 atoms, 36 k-points, bands at 17 k-points): 18 s on 16 vCPUs (AMD EPYC).", "Together these used 78 vCPU-minutes."]}}